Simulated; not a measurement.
{"property": "adsorption energy", "adsorbate": "CO", "adsorbate_name": "carbon monoxide", "adsorbate_formula": "CO", "surface": "bare NiAl(110)", "series": ["Adsorption of light diatomic gases on bare NiAl(110), changing the molecule", "Adsorption of CO on bare silicides and aluminides, changing the compound"], "definition": "The energy of the slab with one adsorbate, less those of the relaxed clean slab and the free adsorbate, so that a negative one means binding. It has no zero-point, thermal or spin–orbit term.", "method": "Plane-wave PAW DFT, with a dipole correction and Gaussian smearing of 0.2 eV, extrapolated to none. r²SCAN+rVV10 relaxed the slabs at a cutoff of 570 eV with a shifted 2×2 mesh, and their energies are single points with a Γ-centred 3×3 mesh. rev-vdW-DF2, vdW-DF2 and RPBE each relaxed the lowest structure and its references again, with no search of its own (so a looser form may be lower in it) and with the slab scaled to its own lattice, at 510 eV (570 for vdW-DF2). The free adsorbate is in a box, at Γ with 0.01 eV of smearing. The DFT code's cutoffs are the middle of a smooth edge, and its single points have its search for lower electronic states. The slab's runs have no spin.", "slab": "The slab was cut from the bulk crystal, with 4 atomic layers. The lowest 2 are held at the bulk's places. Its cell has 32 Ni and 32 Al, and one adsorbate on one side, which is 1.08 per nm².", "search": "The learned potential PET-MAD with D3 and another learned potential proposed poses from 208 starts and 24 further moves. DFT took a few steps in 8 trials, and went on to relax 3. The search was for the whole molecule, and didn't look for its reactions, whose products may lie much lower. Starts were put in contact, so a barrier may lie between the gas and a structure here.", "known_errors": "Against 21 measured energies of atoms, CH₃, CO and NO on late transition metals, most at a higher coverage than ours, r²SCAN+rVV10 failed our check. It missed them by 0.55 eV on average (23% of their mean), always binding too strongly, and changes between like cases by 0.14 eV (38%). The other methods' errors in the energies were 20% in rev-vdW-DF2, 8% in vdW-DF2 and 8% in RPBE. For CO and NO alone r²SCAN+rVV10's error was 51%, and it put CO on another site on 4 of 5 metals where it is measured on top. Against the RPA on its own structures, on Cu, Ru, Mo and TiN, r²SCAN+rVV10 bound molecules more strongly by 0.42 eV on average (44%, in 38 cases), and atoms and radicals by 0.45 eV (12%, in 17). rev-vdW-DF2 did so by 21% and 13%. In 70 random cases, two searches that were at least as thorough as this one differed by over 0.05 eV in five (by up to 1.2 eV, or about 50%), and in a sixth only one of them found a minimum with the molecule whole. So a lower structure is missed in a few per cent or more. In 25 cases, 1.3 to 2 times the area moved the energy by 0.02 eV on average (1%), and 0.19 at most. On ten metallic faces two more held layers moved CO's and O's energies by 0.06 eV on average (2%), and by 0.13 at most.", "adsorption_energy_eV": {"r²SCAN+rVV10": -1.44, "rev-vdW-DF2": -1.28, "vdW-DF2": -0.8, "RPBE": -0.96}, "agreement": "The 4 functionals agree on the sign. They span 0.64 eV, or 44% of r²SCAN+rVV10's value.", "log10_of_the_desorption_rate_per_s": {"about": "Only an estimate, which takes the binding energy for the barrier. Its prefactor of 1e15 per second is assumed, and could be off by two or three powers of ten. Each 0.1 eV of error in the energy is about another, and r²SCAN+rVV10 mostly binds too strongly, so the true rate is probably higher, and may lie outside the range. A reaction may come first.", "150 °C": {"r²SCAN+rVV10": -2, "range_over_the_functionals": [-2, 5]}, "300 °C": {"r²SCAN+rVV10": 2, "range_over_the_functionals": [2, 8]}}, "in_r²SCAN+rVV10": {"geometry": {"about": "A bond here is a distance within 0.4 Å of the sum of two covalent radii, or 0.3 Å with H.", "binding": "Its C is bonded to 1 Ni of the surface.", "bonds_to_the_surface": {"adsorbate C to surface Ni": {"ang": [1.75], "bond_index_ICOBI": [0.62]}}, "height_of_its_lowest_C_over_the_outermost_Al_and_Ni_ang": 1.87, "its_most_changed_bonds_free_and_adsorbed_ang": {"C–O": [[1.126, 1.146]]}, "largest_move_in_the_slab_but_for_H_ang": {"Ni": 0.22}, "shortest_distance_to_its_periodic_images_ang": 9.9}, "parts_of_the_energy_eV": {"straining_the_slab": 0.22, "straining_the_adsorbate": 0.02, "joining_the_two_in_those_shapes": -1.68}, "rVV10's_term_within_the_whole_eV": -0.13, "bader_charges_e": {"net_on_the_adsorbate's_atoms": -0.26, "at_its_closest_bonds_before_and_after": {"adsorbate C": [1.21, 0.92], "surface Ni": [-1.81, -1.25]}}, "dipole_of_the_free_adsorbate_debye": 0.18, "work_function_clean_and_covered_eV": [4.87, 4.95], "d_band_centre_of_the_clean_site_from_the_fermi_level_eV": {"Ni": -1.65}, "vibrations": {"about": "Harmonic and unscaled. The slab is fixed but for atoms bonded to the adsorbate (unless 6.5 or more times as heavy as their partner), so some modes are partly the slab's. The zero-point change is with all of it fixed. The adsorbed list has only modes with over 12% of their kinetic energy on the adsorbate. Modes against the surface are rough, and those under 100 cm⁻¹ aren't listed.", "free_per_cm": [2196], "adsorbed_per_cm": [2052, 512, 412, 406, 131], "change_of_zero_point_energy_on_adsorption_eV": 0.07}, "other_relaxed_structures": [{"binding": "Its C is bonded to 2 Ni of the surface.", "closest_bonds": ["adsorbate C to surface Ni, 1.91 Å", "adsorbate C to surface Ni, 1.91 Å"], "energy_from_the_same_zero_eV": -1.26}], "structure": {"about": "In Å, from the slab's nearest atom, with z along the outward normal.", "cell_ang": [[11.43, 0.0, 0.0], [-5.715, 8.082, 0.0], [0.0, 0.0, 23.0]], "adsorbate": ["C 0.00 0.00 1.75", "O 0.01 0.01 2.90"], "nearest_atoms_of_the_slab": ["Ni 0.00 0.00 0.00", "Al 1.46 2.05 -0.07", "Al -1.47 2.05 -0.06", "Al 1.47 -2.05 -0.06", "Al -1.46 -2.05 -0.07", "Ni 2.90 0.00 -0.24", "Ni -2.91 0.00 -0.23", "Al 1.42 0.00 -2.10", "Al -1.42 0.00 -2.10", "Ni 0.00 1.99 -2.11"]}}, "as_the_other_functionals_relaxed_it": {"rev-vdW-DF2": {"lattice_longer_by_percent": 0.8, "bond_from_its_C_to_Ni_ang": 1.77}, "vdW-DF2": {"lattice_longer_by_percent": 2.8, "bond_from_its_C_to_Ni_ang": 1.81}, "RPBE": {"lattice_longer_by_percent": 2.1, "bond_from_its_C_to_Ni_ang": 1.78}}, "orbital_levels_from_the_vacuum_eV": {"about": "An empty level within 1.2 eV of the vacuum is left out.", "r²SCAN+rVV10": {"free_adsorbate": {"highest_filled": -9.43, "lowest_empty": -1.61}}}, "runs_below": "They are those on the slab with its adsorbate, and any that ran out of memory. The references' had like inputs, and are left out with their warnings. The first steps were stopped after six on purpose, which the DFT code can call a failure.", "run_times": ["relaxations with a learned potential, and not DFT (66 atoms): 16 s on one shared H100.", "search for poses with the learned potential PET-MAD-S 1.6.0 and D3 (66 atoms): 716 s on 16 vCPUs (AMD EPYC).", "r²SCAN+rVV10 first steps from several poses in the DFT code, 2 runs (66 atoms): 274 to 386 s each on 8 vCPUs (AMD EPYC).", "r²SCAN+rVV10 relaxation (66 atoms): 66 s on 8 vCPUs (AMD EPYC).", "r²SCAN+rVV10 forces at displaced structures, for vibrations, in the DFT code (66 atoms): 766 s on 8 vCPUs (AMD EPYC).", "r²SCAN+rVV10 single point, 2 runs (66 atoms): 255 to 426 s each on 8 vCPUs (AMD EPYC).", "rev-vdW-DF2 relaxation (66 atoms): 199 s on 8 vCPUs (AMD EPYC).", "rev-vdW-DF2 single point (66 atoms): 65 s on 8 vCPUs (AMD EPYC).", "vdW-DF2 relaxation (66 atoms): 98 s on 8 vCPUs (AMD EPYC).", "vdW-DF2 single point (66 atoms): 101 s on 8 vCPUs (AMD EPYC).", "RPBE relaxation (66 atoms): 55 s on 8 vCPUs (AMD EPYC).", "RPBE single point (66 atoms): 54 s on 8 vCPUs (AMD EPYC)."]}